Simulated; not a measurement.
{"material": "amorphous Nb₂O₅ on monolayer MoS₂", "family": "amorphous insulators on monolayer channels", "design": {"channel": "MoS2", "host": "Nb", "guest": null, "share": 0.3, "nitrogen": 0}, "what": "one periodic stack of amorphous Nb₂O₅ and monolayer MoS₂, with two interfaces", "formula": "Mo12Nb32H8O84S24", "method": "A stack is periodic, with one perfect trigonal prismatic sheet of 12 formula units between the two faces of a film of the insulator. The film was melted and quenched alone by the learned potential PET-MAD, with every mass set to 25 u, and four hydrogens on each face, which extra anions balance (two H₂O in an oxide). Restraints kept it within 21 Å, the anions apart, and each hydrogen on an anion near its face. That potential, with D3's dispersion, laid the sheet on the film and set the stack's height. Then r²SCAN+rVV10 relaxed its atoms for up to about eight steps at Γ, and r²SCAN at one other k-point lined up the sheet and the film's middle by the potentials at their atoms. The insulator's edges are medians over 6 cells of the glass alone, which PET-MAD quenched and r²SCAN relaxed. They are from PBE0 with 1/ε∞ of exact exchange, in one snapshot of PET-MAD's zero-point and 300 K vibrations. The sheet is cut from the 2H crystal, as r²SCAN+rVV10 relaxes that. Its edges are the free sheet's in HSE06, each moved as spin–orbit coupling moves r²SCAN's. The code is our DFT code, but for the crystal, the spin–orbit shifts and the glass's ε∞, which are VASP's.", "check_against_measurements": {"summary": "This method failed its check, against 20 barriers for holes by photoemission on MoS₂ and WS₂ of one or more layers. A change of insulator was 1.31 eV off (root mean square), where 0.5 was allowed and predicting no change gives 1.28. The values were 1.0 eV off, and the worst, one each of TiO₂ and ZnO, 2.5 eV. Three changes of channel on silica were 0.95 eV off, against 0.57. Six conduction edges by internal photoemission were from 0.4 eV too low to 1.4 eV too high. These figures are from before hydrogen was tethered to the anions in the melt. The channel's gap, which the barrier for electrons subtracts, is unchecked, as are the density, the permittivity and the bonds.", "properties": {}}, "caveats": ["The barriers rest on the dipoles of the film's faces, which the potential and the assumed amount of hydrogen set, and the standard errors leave that out. The potential feels no long-range field, and nothing keeps a film unpolarised. So a stack's barriers are for the film's middle, between faces whose own can differ by 2 eV. An insulator that is grown on a sheet may meet it quite differently, and its screening of the sheet's gap isn't included.", "A stack has a gap if r²SCAN gives it over 0.3 eV at its one k-point. The others are averaged in, and the mean is unsound if they are the majority.", "By our own rule, a cell is partly crystallised if its cations' strongest Bragg peak is over half a perfect crystal's. Glassy ones have 0.15 to 0.4 of it, and some lie between.", "The hybrid's gaps of these glasses can miss those of real films by about 2 eV either way. Silica's is 9.9 eV against a measured 8.9 (Afanas'ev and Stesmans, 2000).", "The quick quench leaves defects in some films, such as molecules of water, or silicon with under four anions."], "this_stack": {"electron_barrier_ev": -0.076, "hole_barrier_ev": 3.255, "r2scan_gap_at_one_k_point_ev": 1.225}, "mean_of_all_stacks": {"electron_barrier_ev": 0.379, "hole_barrier_ev": 2.801, "percent_with_a_gap": 100.0}, "partly_crystallised": false, "strongest_bragg_peak_of_the_cations": 0.302, "closest_pair_across_without_hydrogen": {"atoms": "S–O", "angstrom": 2.89}, "hydrogens_on_no_anion": 0, "oxygens_with_two_or_more_hydrogens": 1, "quench_ps": 14.7, "structure_from_learned_potential": {"lattice_angstrom": [[11.0, 0.0, 0.0], [-5.5, 9.526, 0.0], [0.0, 0.0, 26.949]], "sites_fractional": [["Mo", 0.168, 0.6686, 0.0676], ["S", 0.836, 0.3369, 0.0097], ["S", 0.835, 0.3382, 0.1249], ["Mo", 0.3351, 0.0029, 0.0667], ["S", 0.0018, 0.6687, 0.0095], ["S", 0.0008, 0.6688, 0.1248], ["Mo", 0.1687, 0.1702, 0.0673], ["S", 0.8346, 0.8359, 0.0094], ["S", 0.8355, 0.8366, 0.1245], ["Mo", 0.3342, 0.5018, 0.0685], ["S", 0.0022, 0.1706, 0.0098], ["S", 0.0017, 0.169, 0.1251], ["Mo", 0.5015, 0.8358, 0.067], ["S", 0.1681, 0.5012, 0.0111], ["S", 0.1676, 0.5031, 0.1261], ["Mo", 0.5011, 0.3367, 0.0675], ["S", 0.1681, 0.0033, 0.0091], ["S", 0.1691, 0.0035, 0.1243], ["Mo", 0.6675, 0.6689, 0.0671], ["S", 0.3348, 0.337, 0.01], ["S", 0.3348, 0.3353, 0.1256], ["Mo", 0.8358, 0.0034, 0.0671], ["S", 0.4989, 0.6668, 0.0102], ["S", 0.5023, 0.6708, 0.1252], ["Mo", 0.6694, 0.1711, 0.0674], ["S", 0.3346, 0.8349, 0.0093], ["S", 0.336, 0.8374, 0.1245], ["Mo", 0.8346, 0.5026, 0.067], ["S", 0.5025, 0.1708, 0.0096], ["S", 0.5013, 0.1697, 0.1248], ["Mo", 0.0018, 0.8359, 0.067], ["S", 0.6674, 0.5025, 0.0095], ["S", 0.6683, 0.5032, 0.1249], ["Mo", 0.0013, 0.336, 0.068], ["S", 0.6688, 0.004, 0.0098], ["S", 0.669, 0.0036, 0.1248], ["O", 0.7088, 0.1967, 0.4311], ["O", 0.0708, 0.0282, 0.5159], ["O", 0.3204, 0.0546, 0.682], ["O", 0.4882, 0.7482, 0.4297], ["O", 0.0475, 0.8516, 0.2213], ["Nb", 0.2063, 0.9654, 0.5051], ["O", 0.4238, 0.3692, 0.4506], ["Nb", 0.0481, 0.1728, 0.4896], ["O", 0.5935, 0.7505, 0.3287], ["O", 0.0287, 0.2667, 0.6322], ["O", 0.0317, 0.4901, 0.3512], ["Nb", 0.7558, 0.8845, 0.7921], ["O", 0.2086, 0.9894, 0.435], ["O", 0.1517, 0.1971, 0.4316], ["O", 0.6502, 0.9142, 0.7406], ["Nb", 0.0412, 0.2823, 0.7035], ["O", 0.5464, 0.2016, 0.621], ["O", 0.0536, 0.4583, 0.8003], ["Nb", 0.1761, 0.0594, 0.7296], ["O", 0.1613, 0.6043, 0.4339], ["O", 0.5971, 0.4999, 0.7553], ["O", 0.1273, 0.5819, 0.5333], ["O", 0.8093, 0.2654, 0.2346], ["Nb", 0.958, 0.3439, 0.2844], ["O", 0.3717, 0.8217, 0.6311], ["O", 0.0951, 0.3003, 0.8542], ["O", 0.348, 0.24, 0.7434], ["O", 0.7903, 0.3007, 0.7948], ["O", 0.8575, 0.2871, 0.89], ["O", 0.6306, 0.1703, 0.5302], ["O", 0.1493, 0.4848, 0.2615], ["O", 0.0749, 0.1123, 0.6925], ["Nb", 0.4933, 0.5305, 0.5874], ["Nb", 0.9189, 0.2425, 0.8292], ["O", 0.0433, 0.7718, 0.5035], ["O", 0.941, 0.1811, 0.7579], ["O", 0.8159, 0.2159, 0.3324], ["Nb", 0.272, 0.837, 0.6917], ["Nb", 0.6063, 0.6105, 0.281], ["Nb", 0.4042, 0.4407, 0.753], ["O", 0.224, 0.3986, 0.7208], ["Nb", 0.1591, 0.6545, 0.281], ["O", 0.5065, 0.4719, 0.3387], ["O", 0.3311, 0.6975, 0.8125], ["O", 0.2936, 0.0831, 0.5686], ["O", 0.634, 0.6639, 0.6299], ["O", 0.4796, 0.207, 0.3764], ["O", 0.5197, 0.3842, 0.559], ["O", 0.5667, 0.2055, 0.2927], ["O", 0.1235, 0.8526, 0.7307], ["O", 0.9364, 0.5107, 0.2754], ["O", 0.298, 0.8685, 0.5316], ["O", 0.0084, 0.9933, 0.3074], ["O", 0.1301, 0.7987, 0.6297], ["O", 0.8474, 0.7969, 0.8265], ["O", 0.7663, 0.7582, 0.2452], ["O", 0.1874, 0.5599, 0.9025], ["Nb", 0.1295, 0.1896, 0.2974], ["Nb", 0.003, 0.7905, 0.7981], ["O", 0.6325, 0.2791, 0.7206], ["O", 0.0915, 0.3041, 0.3396], ["O", 0.132, 0.5569, 0.6238], ["O", 0.6358, 0.8246, 0.9196], ["O", 0.5813, 0.7627, 0.8146], ["Nb", 0.6839, 0.6255, 0.6966], ["O", 0.7374, 0.3988, 0.3613], ["O", 0.5788, 0.4402, 0.2565], ["Nb", 0.4865, 0.2411, 0.68], ["O", 0.8504, 0.1, 0.4952], ["O", 0.5494, 0.9862, 0.3605], ["Nb", 0.4576, 0.777, 0.7564], ["Nb", 0.0267, 0.6072, 0.4773], ["O", 0.3523, 0.4598, 0.8151], ["Nb", 0.8246, 0.4229, 0.7428], ["Nb", 0.4933, 0.5735, 0.4515], ["O", 0.2194, 0.762, 0.2285], ["O", 0.3076, 0.7187, 0.3307], ["O", 0.9449, 0.3917, 0.7036], ["O", 0.3011, 0.2536, 0.2625], ["Nb", 0.2195, 0.7415, 0.588], ["Nb", 0.1319, 0.4371, 0.4006], ["O", 0.4806, 0.6304, 0.7222], ["O", 0.1049, 0.7876, 0.8453], ["O", 0.7979, 0.6598, 0.3223], ["O", 0.9181, 0.3225, 0.555], ["Nb", 0.9411, 0.8167, 0.2783], ["O", 0.2719, 0.2036, 0.3509], ["O", 0.8005, 0.7888, 0.7306], ["O", 0.9521, 0.6431, 0.4125], ["O", 0.1601, 0.3195, 0.5308], ["Nb", 0.2083, 0.5135, 0.8372], ["O", 0.4841, 0.4067, 0.6637], ["Nb", 0.6573, 0.1897, 0.3666], ["O", 0.8141, 0.0404, 0.8358], ["Nb", 0.48, 0.7939, 0.3644], ["O", 0.8546, 0.4442, 0.4858], ["O", 0.9069, 0.5961, 0.7749], ["O", 0.5113, 0.6095, 0.5237], ["O", 0.4565, 0.6076, 0.2461], ["O", 0.6579, 0.6262, 0.4305], ["O", 0.0075, 0.3239, 0.4495], ["O", 0.4015, 0.1434, 0.4853], ["Nb", 0.8941, 0.5691, 0.3514], ["Nb", 0.4561, 0.3017, 0.3104], ["Nb", 0.0992, 0.4075, 0.5839], ["O", 0.0139, 0.2117, 0.2522], ["O", 0.7873, 0.5432, 0.6855], ["O", 0.2652, 0.6827, 0.7182], ["Nb", 0.8003, 0.2456, 0.4978], ["O", 0.0839, 0.0066, 0.7889], ["Nb", 0.4795, 0.1997, 0.5539], ["O", 0.3167, 0.4854, 0.6011], ["O", 0.3194, 0.4982, 0.4028], ["O", 0.4283, 0.9307, 0.7357], ["Nb", 0.3293, 0.1915, 0.4214], ["O", 0.0577, 0.7514, 0.3123], ["H", 0.634, 0.2374, 0.2653], ["H", 0.3808, 0.5356, 0.227], ["H", 0.7944, 0.1779, 0.2209], ["H", 0.1251, 0.8284, 0.2177], ["H", 0.7759, 0.2976, 0.8903], ["H", 0.7251, 0.8945, 0.9063], ["H", 0.5813, 0.7787, 0.8903], ["H", 0.1005, 0.5078, 0.9206]]}, "structure_after_r2scan": {"lattice_angstrom": [[11.0, 0.0, 0.0], [-5.5, 9.526, 0.0], [0.0, 0.0, 26.949]], "sites_fractional": [["Mo", 0.2395, 0.7222, 0.0708], ["S", 0.9066, 0.3884, 0.0123], ["S", 0.9061, 0.3902, 0.1281], ["Mo", 0.406, 0.0552, 0.0705], ["S", 0.0734, 0.7218, 0.012], ["S", 0.0712, 0.7215, 0.1274], ["Mo", 0.239, 0.2219, 0.0707], ["S", 0.9049, 0.8885, 0.012], ["S", 0.9064, 0.8896, 0.1277], ["Mo", 0.4059, 0.5548, 0.072], ["S", 0.0731, 0.223, 0.0125], ["S", 0.0717, 0.2214, 0.1284], ["Mo", 0.5724, 0.8884, 0.0706], ["S", 0.2407, 0.555, 0.0139], ["S", 0.2386, 0.5556, 0.1295], ["Mo", 0.5721, 0.3883, 0.071], ["S", 0.2395, 0.056, 0.0124], ["S", 0.2389, 0.0547, 0.1284], ["Mo", 0.7389, 0.722, 0.0703], ["S", 0.4057, 0.3893, 0.0133], ["S", 0.4051, 0.3871, 0.1294], ["Mo", 0.9059, 0.0556, 0.0701], ["S", 0.5696, 0.7194, 0.0134], ["S", 0.5742, 0.7231, 0.1291], ["Mo", 0.7393, 0.2225, 0.0706], ["S", 0.4061, 0.8882, 0.0125], ["S", 0.4062, 0.8889, 0.1285], ["Mo", 0.9054, 0.5552, 0.0699], ["S", 0.5727, 0.2223, 0.0127], ["S", 0.5723, 0.2214, 0.1289], ["Mo", 0.0723, 0.8888, 0.0699], ["S", 0.7377, 0.5546, 0.0123], ["S", 0.7395, 0.5558, 0.1284], ["Mo", 0.0725, 0.3888, 0.0708], ["S", 0.7386, 0.056, 0.0126], ["S", 0.7396, 0.0553, 0.1284], ["O", 0.6854, 0.1818, 0.4292], ["O", 0.0522, 0.0144, 0.5151], ["O", 0.2987, 0.0376, 0.6814], ["O", 0.4735, 0.7294, 0.4295], ["O", 0.0366, 0.8546, 0.226], ["Nb", 0.1836, 0.947, 0.5046], ["O", 0.4007, 0.3474, 0.4481], ["Nb", 0.028, 0.1575, 0.4877], ["O", 0.5672, 0.7228, 0.3277], ["O", 0.0136, 0.2511, 0.6299], ["O", 0.01, 0.4773, 0.351], ["Nb", 0.7371, 0.8656, 0.7927], ["O", 0.1867, 0.9687, 0.434], ["O", 0.1261, 0.1738, 0.4297], ["O", 0.6324, 0.8957, 0.7404], ["Nb", 0.0238, 0.2672, 0.7015], ["O", 0.5216, 0.1836, 0.6201], ["O", 0.0343, 0.4507, 0.8028], ["Nb", 0.1548, 0.042, 0.7293], ["O", 0.1405, 0.5896, 0.4336], ["O", 0.5722, 0.4789, 0.754], ["O", 0.1034, 0.5623, 0.5328], ["O", 0.7899, 0.2506, 0.235], ["Nb", 0.9411, 0.333, 0.2831], ["O", 0.3507, 0.8055, 0.6296], ["O", 0.0744, 0.2941, 0.8574], ["O", 0.3262, 0.2252, 0.7417], ["O", 0.7729, 0.284, 0.7911], ["O", 0.8159, 0.2557, 0.8868], ["O", 0.6104, 0.1515, 0.5291], ["O", 0.1315, 0.4769, 0.2612], ["O", 0.0522, 0.0941, 0.6925], ["Nb", 0.4747, 0.5132, 0.5866], ["Nb", 0.9002, 0.2307, 0.8291], ["O", 0.02, 0.7526, 0.5034], ["O", 0.9319, 0.1759, 0.7586], ["O", 0.7999, 0.2044, 0.332], ["Nb", 0.2548, 0.8223, 0.6903], ["Nb", 0.5813, 0.586, 0.2776], ["Nb", 0.3811, 0.4249, 0.7538], ["O", 0.2058, 0.3855, 0.7186], ["Nb", 0.1391, 0.6457, 0.2826], ["O", 0.4819, 0.4485, 0.3356], ["O", 0.3121, 0.6841, 0.8113], ["O", 0.273, 0.0628, 0.568], ["O", 0.6127, 0.6491, 0.6292], ["O", 0.4561, 0.1841, 0.3736], ["O", 0.4981, 0.3645, 0.5578], ["O", 0.5463, 0.181, 0.2905], ["O", 0.1049, 0.8355, 0.7299], ["O", 0.916, 0.4966, 0.2747], ["O", 0.273, 0.8471, 0.5301], ["O", 0.9757, 0.9777, 0.3095], ["O", 0.1075, 0.78, 0.6289], ["O", 0.8294, 0.7768, 0.8247], ["O", 0.7423, 0.7383, 0.2434], ["O", 0.171, 0.5627, 0.9034], ["Nb", 0.1072, 0.1719, 0.2964], ["Nb", 0.9836, 0.7679, 0.7964], ["O", 0.6082, 0.2586, 0.719], ["O", 0.0749, 0.2936, 0.3377], ["O", 0.114, 0.5388, 0.6228], ["O", 0.6511, 0.8713, 0.9206], ["O", 0.5621, 0.7465, 0.8148], ["Nb", 0.6597, 0.6083, 0.6954], ["O", 0.7127, 0.3797, 0.3579], ["O", 0.5606, 0.4159, 0.2551], ["Nb", 0.4637, 0.2258, 0.6786], ["O", 0.8287, 0.0799, 0.49], ["O", 0.536, 0.9656, 0.3593], ["Nb", 0.4393, 0.7615, 0.7561], ["Nb", 0.0028, 0.5888, 0.476], ["O", 0.3264, 0.4431, 0.815], ["Nb", 0.8011, 0.404, 0.7395], ["Nb", 0.4744, 0.5527, 0.4506], ["O", 0.2054, 0.7599, 0.2325], ["O", 0.2848, 0.6998, 0.3329], ["O", 0.9245, 0.3733, 0.7017], ["O", 0.2776, 0.2283, 0.2613], ["Nb", 0.1955, 0.7215, 0.5873], ["Nb", 0.1117, 0.4232, 0.3989], ["O", 0.4594, 0.6136, 0.7218], ["O", 0.0802, 0.7542, 0.8432], ["O", 0.7714, 0.6408, 0.3207], ["O", 0.9006, 0.2979, 0.5519], ["Nb", 0.9144, 0.8037, 0.2786], ["O", 0.251, 0.188, 0.3496], ["O", 0.7783, 0.7693, 0.7298], ["O", 0.9249, 0.6213, 0.4123], ["O", 0.1474, 0.3083, 0.5271], ["Nb", 0.1872, 0.5051, 0.84], ["O", 0.4634, 0.3913, 0.6602], ["Nb", 0.635, 0.1682, 0.3636], ["O", 0.799, 0.0272, 0.8334], ["Nb", 0.4605, 0.7717, 0.3642], ["O", 0.833, 0.4238, 0.4861], ["O", 0.8843, 0.577, 0.7714], ["O", 0.4947, 0.5895, 0.5225], ["O", 0.429, 0.575, 0.2441], ["O", 0.637, 0.6023, 0.4285], ["O", 0.9875, 0.309, 0.4478], ["O", 0.3786, 0.124, 0.484], ["Nb", 0.8681, 0.5514, 0.3503], ["Nb", 0.4353, 0.2791, 0.3073], ["Nb", 0.0817, 0.3907, 0.5809], ["O", 0.9979, 0.201, 0.2511], ["O", 0.7602, 0.5229, 0.6831], ["O", 0.2465, 0.6677, 0.7169], ["Nb", 0.778, 0.2243, 0.495], ["O", 0.0675, 0.9881, 0.7891], ["Nb", 0.4583, 0.1808, 0.5518], ["O", 0.2981, 0.4703, 0.5993], ["O", 0.2991, 0.4835, 0.4016], ["O", 0.4118, 0.9155, 0.7342], ["Nb", 0.3054, 0.17, 0.4187], ["O", 0.0304, 0.7346, 0.3126], ["H", 0.6148, 0.2146, 0.2633], ["H", 0.3297, 0.5271, 0.235], ["H", 0.7724, 0.1658, 0.218], ["H", 0.112, 0.8294, 0.2204], ["H", 0.732, 0.2621, 0.8899], ["H", 0.7267, 0.9479, 0.9024], ["H", 0.5875, 0.8098, 0.8955], ["H", 0.092, 0.5602, 0.92]]}, "definitions": "The barrier for holes is the channel's valence edge less the insulator's, and that for electrons is the insulator's conduction edge less the channel's. By our own rule, the glass's valence edge passes over one filled level for every 20 anions, which in oxides usually puts it 0.2 to 0.7 eV under the highest, and with nitrogen can put it further. Its conduction edge passes over up to as many empty levels that are spread over fewer than ten atoms.", "run_times": ["r²SCAN and HSE06 on the channel in our DFT code, 2 runs (3 to 12 atoms): 8 to 30 s each on 16 vCPUs (AMD EPYC, Intel Xeon).", "melt, quench and vibrations of the glass with PET-MAD, 6 runs (98 atoms): 1,696 to 1,790 s each on 4 vCPUs (Intel Xeon).", "r²SCAN relaxation of the glass in our DFT code, 6 runs (98 atoms): 217 to 749 s each on 16 vCPUs (AMD EPYC, Intel Xeon).", "levels of the glass in our DFT code, once with HSE06 and twice with dielectric-dependent PBE0, 6 runs (98 atoms): 242 to 459 s each on 16 vCPUs (AMD EPYC).", "melt and quench of the film with PET-MAD, 16 runs (124 atoms): 790 to 2,065 s each on 4 vCPUs (AMD EPYC, Intel Xeon).", "relaxation of the sheet on the film with PET-MAD and D3, 16 runs (160 atoms): 297 to 2,039 s each on 4 vCPUs (AMD EPYC, Intel Xeon).", "r²SCAN+rVV10 relaxation of the stack in our DFT code, 16 runs (160 atoms): 59 to 132 s each on 16 vCPUs (AMD EPYC, Intel Xeon)."]}